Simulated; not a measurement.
{"formula": "Sr2Pt4GeAs3", "space_group": "P-4m2", "property": "electric field gradients and quadrupole couplings", "method": {"name": "r²SCAN", "program": "dft", "known_error": "In our tests on 74 crystals, 83 quadrupole couplings of various elements lay typically 10% from the measured ones, and within 25% four times in five, though small ones can be far off."}, "notes": ["The gradients are for atoms at rest. Vzz is the tensor's principal value of largest size. A coupling is the size of eQVzz/h, for the isotope's tabulated quadrupole moment Q (Stone, IAEA, INDC(NDS)-0833, 2021). A site's number counts its element's sites in the structure's order.", "Spin–orbit coupling is left out, which can move the gradients at and beside Pt. In our tests it moved some heavy elements' by next to nothing, and Bi's in Bi₂Se₃ by over half."], "caution": "Some of these results are doubtful; see the notes after them.", "values": {"sites": {"Sr": {"Vzz_1e21_V_per_m2": -0.74, "asymmetry": 0.81, "isotope": "87Sr", "quadrupole_coupling_size_MHz": 5.43, "highest_NQR_line_MHz": 0.855}, "Pt1": {"Vzz_1e21_V_per_m2": null}, "Pt2": {"Vzz_1e21_V_per_m2": null}, "Pt3": {"Vzz_1e21_V_per_m2": null}, "Ge": {"Vzz_1e21_V_per_m2": -8.8, "asymmetry": 0.0, "isotope": "73Ge", "quadrupole_coupling_size_MHz": 41.7, "highest_NQR_line_MHz": 6.95}, "As1": {"Vzz_1e21_V_per_m2": -8.1, "asymmetry": 0.0, "Vzz_axis": "along c", "isotope": "75As", "quadrupole_coupling_size_MHz": 60.9, "highest_NQR_line_MHz": 30.4}, "As2": {"Vzz_1e21_V_per_m2": -1.98, "asymmetry": 0.84, "Vzz_axis": "at right angles to c", "isotope": "75As", "quadrupole_coupling_size_MHz": 14.9, "highest_NQR_line_MHz": 8.25}}}, "structure": {"cell": {"a": 4.465, "c": 9.982}, "sites": [["Sr", "2g", 0, 0.5, 0.2507], ["Pt", "1a", 0, 0, 0], ["Pt", "1b", 0.5, 0.5, 0], ["Pt", "2g", 0, 0.5, 0.6195], ["Ge", "1c", 0.5, 0.5, 0.5], ["As", "1d", 0, 0, 0.5], ["As", "2g", 0, 0.5, 0.8718]], "relaxed_in": "r²SCAN", "starting_structure": "a calculated one from the Alexandria database"}, "ground_state": {"method": "r²SCAN", "program": "dft", "energy_above_hull_meV_per_atom": 82, "magnetic_order": "none"}, "notes_on_the_results": {"notes": ["In 10²¹ V/m², Vzz comes out as +4.48 (asymmetry 0.00) at Pt1, +3.03 (asymmetry 0.00) at Pt2 and +0.61 (asymmetry 0.69) at Pt3. That isn't given as a value, since it's what is left of large parts that cancel, on which our codes have disagreed.", "By Löwdin's projections, As1's p orbital along the axis of Vzz holds 1.26 electrons, and the two across it 1.11 each on average; As2's p orbital along the axis of Vzz holds 1.22 electrons, and the two across it 1.18 each on average. These counts move charge from anions to cations, so they compare only between sites with like neighbours, and to about 0.03 electron. In our tests an imbalance of under 0.2 electron followed the gradient poorly.", "At Sr and Ge, a coarser mesh of k-points may change the gradient by up to a quarter, or by 0.04 × 10²¹ V/m² where it is small.", "Where the asymmetry is near 1, Vzz's sign and axis say little."]}, "run_times": {"this_property": ["r²SCAN single point with electric field gradients, 2 runs (10 atoms): 18 s (968 k-points) and 43 s (1,944 k-points) on 16 vCPUs (AMD EPYC).", "r²SCAN single point (10 atoms, 432 k-points): 45 s on 4 vCPUs (AMD EPYC).", "Together these used 19 vCPU-minutes."]}}